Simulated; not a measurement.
{"formula": "Ca4Sb2O", "space_group": "I4/mmm", "property": "point defect", "of": {"defect": "Te on Sb's site"}, "method": {"name": "r²SCAN+rVV10 supercell at one k-point, searched from several starting structures in PBEsol, relaxed in VASP, given its energies by single points in our DFT code, corrected for its size, and set against HSE06's band edges", "program": "VASP 6.6.1 for the supercells' structures, with our DFT code for their energies, our DFT code for the band edges and the permittivity, and pydefect 0.10.1 for the correction", "known_error": "Twenty donors' levels were 0.15 eV from measured ones on average, but the seven deeper than 0.1 eV were 0.4 off and the worst 1.4; formation energies were 0.5 eV off for Schottky and Frenkel pairs, nearly all in halides, and a like calculation of neutral oxygen vacancies was 0.8 eV off. All those tests but the oxygen vacancies' had VASP's energies for the supercells, and not our DFT code's. The cells weren't relaxed again in our DFT code, which would usually change the energies only slightly."}, "notes": ["Charges from +1 to −1 were calculated, in a supercell of 49 atoms whose images lie 10.4 Å apart. There, at one mean-value k-point, away from Γ, VASP relaxed ten defect structures with PBEsol, and then, with r²SCAN+rVV10, the best at each charge that the defect held. A relaxation stops, often at its first step in the second functional, once it is predicted to gain under 4 meV more in the first or 8 meV in the second, and that gain is counted. One that runs out of steps may have up to 50 meV left. The size correction (after Kumagai and Oba) uses a static permittivity of 17 to 33 by axis.", "Only the nearest neighbours are listed, so longer bonds may be left out.", "The remaining notes are on the crystal's structure and ground state.", "The gap in r²SCAN+rVV10 is typically 20 to 30% too narrow, by our tests.", "With spin–orbit coupling a gap in r²SCAN+rVV10 is usually too narrow, so it needn't be nearer the real one than the gap without."], "caution": "Some of these results are doubtful; see the notes after them.", "structure": {"cell": {"a": 4.668, "c": 16.212}, "sites": [["Ca", "4c", 0, 0.5, 0], ["Ca", "4e", 0, 0, 0.1651], ["Sb", "4e", 0, 0, 0.3607], ["O", "2a", 0, 0, 0]], "relaxed_in": "r²SCAN+rVV10", "starting_structure": "a measured one from the Crystallography Open Database"}, "values": {"host_band_gap_eV": 1.54, "stable_charges": [1, 0], "further_charges_may_be_stable": true, "transition_levels": [{"charges": "+1/0", "above_valence_band_eV": 1.53, "below_conduction_band_eV": 0.01, "kind": "shallow donor"}], "formation_energy_with_fermi_level_at_valence_band_top_eV": {"+1": -1.14, "0": 0.39}, "formation_energy_with_fermi_level_in_mid_gap_eV": -0.37, "growth_for_these_energies": {"favours_the_defect": "most", "chemical_potentials_from_elements_at_0_K_eV": {"Te": -3.85, "Sb": -3.3}, "in_equilibrium_with": ["elemental Ca", "solid CaO from the Materials Project", "solid CaTe from the Materials Project"]}}, "ground_state": {"method": "r²SCAN+rVV10", "program": "our DFT code", "energy_above_hull_meV_per_atom": 0, "magnetic_order": "none"}, "notes_on_the_results": {"notes": ["Aligned by the mean electrostatic potential, HSE06's valence-band top lies 0.18 eV below r²SCAN+rVV10's, and its conduction-band bottom 0.15 eV above r²SCAN+rVV10's, whose gap is 1.21 eV with the supercell's settings. These values leave out spin–orbit coupling, which narrows the ground state's gap by 0.18 eV. Unless it is said below, a deep level stays put while those edges move, so its depth changes by that edge's shift.", "The formation energies and levels are from single points in our DFT code with r²SCAN+rVV10, at the same k-point, on the structures that VASP relaxed: the perfect cell's and the defect's at a charge of +1. The elements' energies are our DFT code's too, as the chemical potentials are. The structures, the spins, the orbitals that decide which states count and the band masses are VASP's. So are r²SCAN's own gap and band edges above.", "The level (+1/0) is shallow: no deeper state of its electron was found by a search that began in PBEsol, and a hydrogen-like model with a calculated band mass of 0.26 free-electron masses binds it by under 0.01 eV.", "At a charge of +1, it has 9 Ca at 3.21 to 3.42 Å, where Sb had 9 Ca at 3.17 to 3.33 Å.", "At a charge of −1 the extra electrons spread widely from each of the search's usual starting structures that settled in PBEsol, whose conduction band lies too low. So four distorted starting structures were relaxed again at a k-point where that band lies 0.37 eV higher. None gave a settled structure with those electrons localised in the gap. A DX centre isn't ruled out.", "O₂ is taken as no richer than at 1000 K and 1 bar, and all else is at 0 K. With the Fermi level less than 1.14 eV above the valence-band top its energy is below zero, so it would form until it had pushed the Fermi level back."]}, "run_times": {"this_property": ["Our DFT code, r²SCAN single point, 2 runs (7 atoms): 6 s (75 k-points) and 7 s (243 k-points) on 4 vCPUs (Intel Xeon Platinum 8488C).", "Our DFT code, r²SCAN single point with band energies, 5 runs (7 atoms, 75 k-points): from 4 s (bands at 5 k-points) to 8 s (bands at 55 k-points) on 4 vCPUs, summing to 29 s.", "Our DFT code, HSE06 single point with band energies (7 atoms, 147 k-points, bands at 2 k-points): 58 s on 16 vCPUs (AMD EPYC).", "Our DFT code, r²SCAN single point with band energies (7 atoms, 147 k-points, bands at 4 k-points): 7 s on 4 vCPUs (AMD EPYC).", "Our DFT code, r²SCAN DFPT Γ-point phonons, permittivity and Born charges with their ground state (7 atoms, 100 k-points, 600-point k-mesh for the density and further k-points of its own for the field's response): 37 s on 16 vCPUs (AMD EPYC).", "pydefect, finite-size charge corrections, 9 runs: 2 to 3 s each on 4 vCPUs (AMD EPYC), summing to 20 s.", "Our DFT code, r²SCAN+rVV10 single point, 2 runs (49 atoms, 1 k-point): 47 s and 51 s (charged cell) on 4 vCPUs (Intel Xeon).", "Our DFT code, r²SCAN+rVV10 single point with band energies (7 atoms, 147 k-points, bands at 4 k-points): 13 s on 4 vCPUs (Intel Xeon).", "Its runs, timed or not, include those on the perfect crystal, and any on an element, but not those behind its hull of competing phases."]}}